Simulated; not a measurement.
{"defect": "a vacancy of C", "passivant": "H", "place": "3.8 Å into the 4H-SiC from interface 1, the Si face, (0001), of 4H-SiC under SiO₂", "stack": "SiO₂ on the polar faces of 4H-SiC", "series": ["H at one C vacancy (at C125, a vacancy of C) in a stack of SiO₂ on the polar faces of 4H-SiC, by the number of passivating atoms"], "model": "The clean cell has 282 atoms and is 11.1 × 11.1 Å in the plane. It repeats 15 Å of 4H-SiC and 11 Å of amorphous SiO₂, with no vacuum. In the plane the 4H-SiC has r²SCAN's lattice constant (a = 3.078 Å). The film is one small, fully bonded network of about 2.2 g/cm³, which stands in for the glass. Interface 1 has 11 Si–O bonds to the film, with one C adatom on three Si. Interface 2 has eight C–Si and three C–O bonds to the film. The cell is one of 48 networks that were annealed by switching bonds under a model of springs, with eight H atoms on chosen sorts of site. The learned potential PET-MAD relaxed the lowest, and r²SCAN chose among eight for a low energy, a clean gap, a small field in the channel and a usual density. The cell was aged until 47 anneals and pushes with PET-MAD proposed nothing that r²SCAN put 0.01 eV lower. r²SCAN then relaxed its atoms and its period. A real interface has many local structures, and this is only one.", "method": "Plane-wave PAW DFT in our DFT code, with waves that fade out about a cutoff of 510 eV and end at 561, the one k-point (¼, ¼, ¼) and 0.01 eV of Gaussian smearing. The meta-GGA r²SCAN and the screened hybrid HSE06 each relaxed all the atoms, at a fixed lattice. The learned potential PET-MAD, which knows no charge, relaxed 78 starts of the bare defect and 44 with the passivant, and proposed their forms. Rough neutral single points, and then the relaxed states' orbitals, suggested which charges could be stable with the Fermi level between about -0.3 and 3.4 eV on HSE06's scale below. No charge past ±4 was tried, nor past ±2 in a cell that differs from the clean one only by an O atom or an added H. r²SCAN relaxed the likeliest forms, and any that were built by rule, with the charge +4, +3, +2, +1, 0, −1, −2, −3 or −4 when bare and +4, +3, +2, +1, 0, −1, −2, −3 or −4 with the passivant. In each charge that the bare defect or the passivated one held, it also relaxed any new form among the lowest two that another learned potential found from those forms and 32 or more distortions. For the bare and the passivated defect that search had two rounds, whose starts and forms are counted together, repeats included. The second had more and other distortions, and handed up to twice as many forms to r²SCAN. Since the first binding energies suggested that the two cells had settled differently, each was then also started from the other's stable states, with the passivant taken out or put in as ions. HSE06 relaxed the lowest of them, and further starts. Each charge's lowest state was then solved again with a free spin and a search for lower electronic states. A charge counts only if it stays at the defect, and its periodic images are removed by this study's own solution of Komsa and Pasquarello's model for layered dielectrics. The single points are only of the charges that HSE06 holds. So small a cell can't show a shallow level. A layer's band edges are calculated apart, in the same functional on a k-mesh, and lined up by the potential at its inner atoms. They are the bulk material's, and lack a thin layer's confinement, though a monolayer's are those of the lone sheet. A crystal's have r²SCAN's shift from spin–orbit coupling, which nothing else has, and a glass's lie in the tails of its bands. No energy has vibrations or temperature.", "known_errors": "Against 10 measured activation energies of H₂'s reaction with dangling bonds and of the H's loss, with zero-point terms, HSE06 was 0.35 eV off on average (16% of their size). That missed our marks, but beat predicting no change between like cases. The others' mean misses were: HISS 0.36 eV (17%), r²SCAN 0.39 eV (18%). At the Si and Ge of a channel, its barriers counted from H₂ in the gas were on average 0.33 eV too low (21%), and its energies to free an H atom 0.48 eV too high (18%). Some of the measured barriers count from H₂ dissolved in the oxide, which could move that first error by 0.1 eV (6%) either way. Those are all in Si, SiGe, SiC or SiO₂, and no other material's, passivant's or step's energy was checked. r²SCAN's anharmonic X–H stretches were on average 2.6% from 12 measured ones, some of them on free surfaces. That failed our check, as it did no better between like cases than predicting no change. Against 10 measured levels of dangling bonds at Si and SiC under SiO₂, HSE06 was 0.58 eV off on average (28% of the gap). That failed our check, as it did no better between like cases than predicting no change. On Si its +1/0 levels were on average 0.31 eV too low (28%), and its 0/−1 levels 0.13 eV too high (12%). On SiC those of a C adatom over a second-layer C, which may not be the measured centre, were 2.01 eV too high (62%). On the hollow site, which was tried afterwards, its +1/0 level was 0.43 eV too low (13%), and its 0/−1 level 0.92 eV too high (28%). Against 46 measured levels of main-group defects in bulk crystals, placed in the middle of such stacks' channels, HSE06 gave a value for 43, and was 0.13 eV off on average (7% of the gap). That missed our marks, but beat predicting no change between like cases. Against 24 measured levels of transition metals placed likewise, HSE06 was 0.18 eV off on average (13% of the gap). That passed our check. Against 9 measured levels in insulators, which are less surely assigned, HSE06 gave a value for 7, and was 0.54 eV off on average (8% of the insulator's calculated gap), mostly too low. That missed our marks, but beat predicting no change between like cases. Against 36 measured valence offsets at insulators, HSE06 was 0.73 eV off on average (36% of their size), mostly too low. That missed our marks, but beat predicting no change between like cases. HSE06's isotropic hyperfine couplings were a median of 22% from 9 measured ones. That missed our marks, but beat predicting no change between like cases. This stack's HSE06 barrier for holes from 4H-SiC into amorphous SiO₂, at its (0001) face, is 0.64 eV (23%) under the median of 4 laboratories' measurements, which span 1.1 eV. This stack's HSE06 barrier for electrons from the valence edge of 4H-SiC into amorphous SiO₂, at its (0001) face, is 0.72 eV (12%) under one laboratory's measurement. A 4×4 k-mesh moved r²SCAN's formation energies of seven defects by up to 0.03 eV (about 1%) in a stack on Si that is 12 Å wide, and a Si vacancy's by 0.18 eV (about 5%) in one of 11 Å. The search for forms had one round unless the method says two, and it can miss a lower one, above all in a glass. After one round, a harder search put some charge over 0.1 eV lower in r²SCAN in 18 of 70 random defects, by 0.55 eV on average (19% of those formation energies) and up to 1.3. After two, a third round did so in 8 of 50 others, by 0.47 eV on average (23% of those formation energies) and up to 1.0. A state with fewer than two unpaired electrons had our DFT code's light search for lower electronic states, and its standard one lowered none of 180 such states. In 139 defects, VASP's r²SCAN levels on the same structures differed by 0.02 eV on average (0.8% of the first layer's HSE06 gap). In 73 cases drawn at random, a wider search from another seed found a passivated form over 0.1 eV lower in r²SCAN for 21, by up to 3.44 eV (74% of its binding energy). In 69 cases, VASP's r²SCAN binding energy on the same structures differed by 0.03 eV on average (0.5%).", "notes": ["In HSE06's charge −1 the passivant has left the defect's own atoms, and bonds to C154.", "The lone interstitial: In HSE06's charge +1 it brings the new bonds Si87–H283 and C102–H283. In HSE06's charge −1 it brings the new bonds Si76–H283, Si81–H283, Si87–H283 and Si116–H283.", "Bare: In charge −2 the atoms ended in different forms in HSE06 and r²SCAN, so part of their difference is one of structure."], "conventions": "Edges, levels and orbitals count from each functional's own valence edge of 4H-SiC, where that layer comes nearest to the bare defect, though a lone interstitial inside that layer counts from the edge at its own place. A built-in field makes that edge vary with depth, which moves any energy that changes the charge. A binding energy is what it takes to remove the passivant, and a reaction energy is negative where passivation gives energy off. An energy at an edge or at mid-gap has the Fermi level there in 4H-SiC, and each defect in its lowest held charge. Atoms keep their numbers in the clean stack, added ones follow those, and z runs across the layers. Each near atom is at its periodic image nearest the defect, so a bond may cross the cell's edge. An IAO charge is an atom's charge in our DFT code's intrinsic atomic orbitals.", "band_edges_eV": {"HSE06": {"4H-SiC": {"valence": 0.0, "conduction": 3.13}, "amorphous SiO₂": {"valence": -2.12, "conduction": 5.35}}, "HISS": {"4H-SiC": {"valence": 0.0, "conduction": 3.67}, "amorphous SiO₂": {"valence": -2.5, "conduction": 6.04}}, "TASK": {"4H-SiC": {"valence": 0.0, "conduction": 2.96}, "amorphous SiO₂": {"valence": -1.96, "conduction": 6.54}}, "r²SCAN": {"4H-SiC": {"valence": 0.0, "conduction": 2.6}, "amorphous SiO₂": {"valence": -1.71, "conduction": 4.65}}, "G₀W₀ from HSE06, in the bulk crystal, on HSE06's scale, with no like correction to the defect's levels": {"known_error": "G₀W₀'s edges aren't shown to be better than the hybrids'. It has no vertex terms or vibrations, its gap of Si is 1.41 eV, or 26% over the 1.12 measured at room temperature, and a start from r²SCAN made seven crystals' gaps 6 to 15% narrower.", "4H-SiC": {"valence": -0.68, "conduction": 3.01}}}, "binding_energy_eV": {"against a free H atom": {"with both in charge +2": {"HSE06": 1.89, "HISS": 1.96, "r²SCAN": 2.0}, "with both in charge +1": {"HSE06": 2.72, "HISS": 2.77, "r²SCAN": 2.76}, "with both in charge 0": {"HSE06": 2.41, "HISS": 2.49, "r²SCAN": 2.57}, "with both in charge −1": {"HSE06": 2.71, "HISS": 2.83, "r²SCAN": 2.75}, "at the valence edge": {"HSE06": 2.54, "HISS": 2.92, "r²SCAN": 2.23}, "at mid-gap": {"HSE06": 2.72, "HISS": 2.76, "r²SCAN": 2.76}, "at the conduction edge": {"HSE06": 2.21, "HISS": 2.19, "r²SCAN": 2.36}}, "against interstitial H, as found at one place 7.0 Å into the 4H-SiC": {"at the valence edge, where HSE06 gives that the charge +1": {"HSE06": 0.87}, "at mid-gap, where HSE06 gives that the charge +1": {"HSE06": 2.62, "r²SCAN": 2.72}, "at the conduction edge, where HSE06 gives that the charge −1": {"HSE06": 0.99, "r²SCAN": 1.2}}}, "reaction_energy_at_mid-gap_eV": {"exchanging atoms with H₂ molecules": {"HSE06": -0.46, "HISS": -0.5, "r²SCAN": -0.43}}, "effect on the gap of 4H-SiC": {"bare, it has a deep level in the gap; with the passivant, it has a deep level in the gap": ["HSE06", "HISS", "TASK", "r²SCAN"]}, "lowest_held_charges_as_the_Fermi_level_rises_through_that_gap": {"bare": {"HSE06": ["+2", "+1", "0", "−1", "−2"], "HISS": ["+2", "+1", "0", "−1", "−2"], "TASK": ["+2", "+1", "0", "−1", "−2"], "r²SCAN": ["+2", "+1", "0", "−1", "−2"]}, "passivated": {"HSE06": ["+3", "+1", "0", "−1"], "HISS": ["+3", "+1", "0", "−1"], "TASK": ["+3", "+1", "0", "−1"], "r²SCAN": ["+3", "+1", "0", "−1"]}}, "charge_transition_levels_eV": {"bare": {"+2/+1": {"HSE06": 1.39, "HISS": 1.73, "TASK": 1.14, "r²SCAN": 0.97}, "+1/0": {"HSE06": 1.59, "HISS": 1.96, "TASK": 1.41, "r²SCAN": 1.32}, "0/−1": {"HSE06": 2.58, "HISS": 3.03, "TASK": 2.24, "r²SCAN": 2.09}, "−1/−2": {"HSE06": 2.63, "HISS": 3.03, "TASK": 2.26, "r²SCAN": 2.21}}, "passivated": {"+3/+2, which are never the lowest together in HSE06": {"HSE06": 0.65, "HISS": 0.96, "TASK": 0.41, "r²SCAN": 0.22}, "+3/+1": {"HSE06": 0.6, "HISS": 0.94, "TASK": 0.3, "r²SCAN": 0.22}, "+2/+1, which are never the lowest together in HSE06": {"HSE06": 0.56, "HISS": 0.92, "TASK": 0.19, "r²SCAN": 0.21}, "+1/0": {"HSE06": 1.91, "HISS": 2.23, "TASK": 1.7, "r²SCAN": 1.51}, "0/−1": {"HSE06": 2.28, "HISS": 2.69, "TASK": 1.99, "r²SCAN": 1.9}}}, "agreement_of_the_functionals": {"spread_of_the_binding_energy_at_mid-gap": "0.04 eV, or 1% of HSE06's binding energy", "all_give_the_reaction_with_the_elements_one_sign": true}, "bare_at_mid-gap_in_HSE06": [{"charge": "+1", "net_spin_moment_mu_B": 1, "atoms": [{"atom": "Si142", "bonds_angstrom": {"C129": 1.861, "C126": 1.862, "C157": 1.908}, "bond_angles_degrees": [110.1, 111.0, 115.4], "iao_charge": 0.9, "iao_charge_in_the_clean_stack": 1.06}, {"atom": "Si147", "bonds_angstrom": {"C131": 1.862, "C162": 1.881, "C132": 1.888}, "bond_angles_degrees": [108.5, 112.2, 115.0], "iao_charge": 0.86, "iao_charge_in_the_clean_stack": 1.05}, {"atom": "Si139", "bonds_angstrom": {"C122": 1.874, "C127": 1.899, "C154": 1.916}, "bond_angles_degrees": [107.0, 113.2, 115.1], "iao_charge": 0.79, "iao_charge_in_the_clean_stack": 1.04}, {"atom": "Si110", "bonds_angstrom": {"C97": 1.857, "C102": 1.874, "C94": 1.878}, "bond_angles_degrees": [110.1, 112.0, 112.1], "iao_charge": 0.72, "iao_charge_in_the_clean_stack": 1.05}], "distances_across_the_defect_angstrom": {"Si147–Si139": 3.13, "Si142–Si139": 3.17, "Si142–Si110": 3.17, "Si142–Si147": 3.2, "Si147–Si110": 3.32, "Si139–Si110": 3.37}, "largest_move_of_a_host_atom_angstrom": {"within 5 Å": 0.14, "beyond": 0.08}, "hirshfeld_spins": {"Si110": 0.32, "Si139": 0.14, "Si147": 0.08}, "hyperfine_couplings_MHz": [{"atom": "Si110", "isotope": "Si-29", "isotropic": -311.8, "principal_values": [-407.0, -264.6, -263.7]}, {"atom": "Si139", "isotope": "Si-29", "isotropic": -118.6, "principal_values": [-153.4, -102.2, -100.2]}, {"atom": "Si147", "isotope": "Si-29", "isotropic": -37.1, "principal_values": [-51.3, -30.5, -29.4]}, {"atom": "C97", "isotope": "C-13", "isotropic": 16.4, "principal_values": [11.4, 11.4, 26.4]}], "localised_orbitals": [{"eV": 1.01, "spin": "up", "filling": 1.0, "share_on_the_near_atoms": 0.76, "largest_shares": {"Si110": 0.26, "Si139": 0.12, "Si147": 0.08, "C97": 0.05}}, {"eV": 2.23, "spin": "down", "filling": 0.0, "share_on_the_near_atoms": 0.71, "largest_shares": {"Si110": 0.16, "Si147": 0.12, "Si139": 0.11, "Si142": 0.1}}, {"eV": 2.28, "spin": "up", "filling": 0.0, "share_on_the_near_atoms": 0.7, "largest_shares": {"Si142": 0.18, "Si147": 0.17, "Si139": 0.08, "C131": 0.04}}, {"eV": 2.38, "spin": "up", "filling": 0.0, "share_on_the_near_atoms": 0.72, "largest_shares": {"Si139": 0.16, "Si142": 0.15, "Si147": 0.12, "Si110": 0.05}}], "included_correction_for_periodic_images_eV": 0.09}], "passivated_in_HSE06": [{"charge": "+3", "net_spin_moment_mu_B": 0, "atoms": [{"atom": "H283", "bonds_angstrom": {"Si139": 1.679}, "iao_charge": -0.2}, {"atom": "Si142", "bonds_angstrom": {"C129": 1.816, "C126": 1.82, "C157": 1.841}, "bond_angles_degrees": [114.7, 117.2, 123.6], "iao_charge": 1.11, "iao_charge_in_the_clean_stack": 1.06}, {"atom": "Si147", "bonds_angstrom": {"C131": 1.815, "C132": 1.823, "C162": 1.834}, "bond_angles_degrees": [115.1, 117.6, 119.5], "iao_charge": 1.09, "iao_charge_in_the_clean_stack": 1.05}, {"atom": "Si139", "bonds_angstrom": {"H283": 1.679, "C122": 1.854, "C127": 1.859, "C154": 1.902}, "bond_angles_degrees": [102.3, 104.2, 106.9, 110.8, 115.5, 115.6], "iao_charge": 0.98, "iao_charge_in_the_clean_stack": 1.04}, {"atom": "Si110", "bonds_angstrom": {"C94": 1.8, "C102": 1.802, "C97": 1.802}, "bond_angles_degrees": [117.7, 118.3, 118.6], "iao_charge": 1.12, "iao_charge_in_the_clean_stack": 1.05}], "distances_across_the_defect_angstrom": {"Si147–Si139": 3.46, "Si142–Si139": 3.5, "Si139–Si110": 3.63, "Si142–Si147": 3.69, "Si147–Si110": 3.73, "Si142–Si110": 3.75}, "new_bonds_angstrom": {"Si139–H283": 1.68}, "largest_move_of_a_host_atom_angstrom": {"within 5 Å": 0.43, "beyond": 0.16}, "localised_orbitals": [{"eV": 1.28, "spin": "both", "filling": 0.0, "share_on_the_near_atoms": 0.71, "largest_shares": {"H283": 0.15, "Si110": 0.13, "Si139": 0.08, "Si147": 0.08}}, {"eV": 1.48, "spin": "both", "filling": 0.0, "share_on_the_near_atoms": 0.65, "largest_shares": {"Si147": 0.19, "Si110": 0.11, "H283": 0.11, "C162": 0.04}}, {"eV": 1.61, "spin": "both", "filling": 0.0, "share_on_the_near_atoms": 0.64, "largest_shares": {"Si142": 0.23, "H283": 0.11, "Si110": 0.05, "Si175": 0.05}}], "included_correction_for_periodic_images_eV": 0.7}, {"charge": "+2", "net_spin_moment_mu_B": 1, "atoms": [{"atom": "H283", "bonds_angstrom": {"Si110": 1.554}, "iao_charge": -0.17}, {"atom": "Si142", "bonds_angstrom": {"C129": 1.827, "C126": 1.831, "C157": 1.858}, "bond_angles_degrees": [113.1, 116.2, 121.9], "iao_charge": 1.05, "iao_charge_in_the_clean_stack": 1.06}, {"atom": "Si147", "bonds_angstrom": {"C131": 1.83, "C132": 1.842, "C162": 1.851}, "bond_angles_degrees": [112.8, 116.7, 118.6], "iao_charge": 0.99, "iao_charge_in_the_clean_stack": 1.05}, {"atom": "Si139", "bonds_angstrom": {"C122": 1.853, "C127": 1.86, "C154": 1.892}, "bond_angles_degrees": [110.1, 117.3, 117.7], "iao_charge": 0.89, "iao_charge_in_the_clean_stack": 1.04}, {"atom": "Si110", "bonds_angstrom": {"H283": 1.554, "C97": 1.849, "C102": 1.852, "C94": 1.856}, "bond_angles_degrees": [104.0, 104.9, 106.8, 113.2, 113.4, 113.5], "iao_charge": 0.93, "iao_charge_in_the_clean_stack": 1.05}], "distances_across_the_defect_angstrom": {"Si147–Si139": 3.43, "Si142–Si139": 3.45, "Si142–Si110": 3.49, "Si147–Si110": 3.51, "Si142–Si147": 3.54, "Si139–Si110": 3.54}, "new_bonds_angstrom": {"Si110–H283": 1.55}, "largest_move_of_a_host_atom_angstrom": {"within 5 Å": 0.27, "beyond": 0.1}, "hirshfeld_spins": {"Si139": 0.22, "Si147": 0.13, "Si110": 0.09, "Si142": 0.07}, "hyperfine_couplings_MHz": [{"atom": "Si139", "isotope": "Si-29", "isotropic": -113.6, "principal_values": [-174.3, -84.0, -82.3]}, {"atom": "Si110", "isotope": "Si-29", "isotropic": -80.7, "principal_values": [-114.8, -63.8, -63.5]}, {"atom": "H283", "isotope": "H-1", "isotropic": 76.5, "principal_values": [63.0, 64.6, 101.8]}, {"atom": "Si147", "isotope": "Si-29", "isotropic": -39.4, "principal_values": [-70.7, -24.3, -23.2]}], "localised_orbitals": [{"eV": -0.06, "spin": "up", "filling": 1.0, "share_on_the_near_atoms": 0.74, "largest_shares": {"Si139": 0.16, "H283": 0.14, "Si147": 0.09, "Si142": 0.05}}, {"eV": 1.05, "spin": "down", "filling": 0.0, "share_on_the_near_atoms": 0.73, "largest_shares": {"H283": 0.14, "Si139": 0.13, "Si147": 0.11, "Si142": 0.08}}, {"eV": 1.73, "spin": "up", "filling": 0.0, "share_on_the_near_atoms": 0.7, "largest_shares": {"Si147": 0.24, "Si139": 0.1, "H283": 0.09, "Si142": 0.06}}, {"eV": 1.84, "spin": "up", "filling": 0.0, "share_on_the_near_atoms": 0.69, "largest_shares": {"Si142": 0.23, "Si139": 0.12, "H283": 0.09, "C126": 0.05}}], "included_correction_for_periodic_images_eV": 0.31}, {"charge": "+1", "net_spin_moment_mu_B": 0, "atoms": [{"atom": "H283", "bonds_angstrom": {"Si110": 1.457}, "iao_charge": -0.17}, {"atom": "Si142", "bonds_angstrom": {"C129": 1.868, "C126": 1.871, "C157": 1.879}, "bond_angles_degrees": [107.2, 114.2, 119.5], "iao_charge": 0.93, "iao_charge_in_the_clean_stack": 1.06}, {"atom": "Si147", "bonds_angstrom": {"C162": 1.869, "C131": 1.873, "C132": 1.888}, "bond_angles_degrees": [106.8, 114.2, 116.5], "iao_charge": 0.86, "iao_charge_in_the_clean_stack": 1.05}, {"atom": "Si139", "bonds_angstrom": {"C122": 1.895, "C127": 1.904, "C154": 1.912}, "bond_angles_degrees": [104.7, 114.7, 115.4], "iao_charge": 0.78, "iao_charge_in_the_clean_stack": 1.04}, {"atom": "Si110", "bonds_angstrom": {"H283": 1.457, "C97": 1.853, "C102": 1.858, "C94": 1.861}, "bond_angles_degrees": [102.3, 104.4, 106.5, 113.7, 114.1, 114.3], "iao_charge": 0.89, "iao_charge_in_the_clean_stack": 1.05}], "distances_across_the_defect_angstrom": {"Si147–Si139": 3.13, "Si142–Si139": 3.16, "Si142–Si147": 3.24, "Si142–Si110": 3.46, "Si147–Si110": 3.49, "Si139–Si110": 3.51}, "new_bonds_angstrom": {"Si110–H283": 1.46}, "largest_move_of_a_host_atom_angstrom": {"within 5 Å": 0.29, "beyond": 0.09}, "localised_orbitals": [{"eV": -0.01, "spin": "both", "filling": 1.0, "share_on_the_near_atoms": 0.71, "largest_shares": {"Si139": 0.13, "H283": 0.13, "Si147": 0.1, "Si142": 0.08}}, {"eV": 2.26, "spin": "both", "filling": 0.0, "share_on_the_near_atoms": 0.7, "largest_shares": {"Si142": 0.18, "Si147": 0.16, "H283": 0.07, "Si139": 0.06}}, {"eV": 2.44, "spin": "both", "filling": 0.0, "share_on_the_near_atoms": 0.69, "largest_shares": {"Si139": 0.2, "Si147": 0.11, "Si142": 0.1, "H283": 0.07}}], "included_correction_for_periodic_images_eV": 0.08, "near_atoms_angstrom": {"H283": [0.11, 0.07, -0.4], "Si110": [0.02, 0.08, -1.85], "Si147": [-0.48, -1.69, 1.11], "Si142": [1.78, 0.64, 1.07], "Si139": [-1.3, 1.33, 1.15], "C102": [-0.43, -1.66, -2.31], "C132": [0.82, -2.81, 0.32], "C94": [-1.28, 1.33, -2.29], "C97": [1.74, 0.57, -2.35], "C131": [-2.11, -2.1, 0.3], "C126": [2.93, -0.63, 0.32], "C129": [2.06, 2.25, 0.18], "C122": [-2.93, 0.83, 0.33], "C127": [-0.84, 2.98, 0.33], "Si117": [0.84, -2.86, -1.61], "Si116": [-2.12, -2.12, -1.61], "Si111": [2.98, -0.64, -1.62], "C162": [-0.45, -1.69, 2.98], "C157": [1.73, 0.61, 2.95], "C154": [-1.32, 1.37, 3.06]}}, {"charge": "0", "net_spin_moment_mu_B": 1, "atoms": [{"atom": "H283", "bonds_angstrom": {"Si110": 1.47}, "iao_charge": -0.14}, {"atom": "Si142", "bonds_angstrom": {"C129": 1.891, "C157": 1.916, "C126": 1.966}, "bond_angles_degrees": [101.8, 106.8, 119.2], "iao_charge": 0.78, "iao_charge_in_the_clean_stack": 1.06}, {"atom": "Si147", "bonds_angstrom": {"C131": 1.882, "C132": 1.893, "C162": 1.9}, "bond_angles_degrees": [108.1, 113.3, 116.1], "iao_charge": 0.72, "iao_charge_in_the_clean_stack": 1.05}, {"atom": "Si139", "bonds_angstrom": {"C127": 1.91, "C154": 1.942, "C122": 1.982}, "bond_angles_degrees": [100.9, 108.4, 114.9], "iao_charge": 0.72, "iao_charge_in_the_clean_stack": 1.04}, {"atom": "Si110", "bonds_angstrom": {"H283": 1.47, "C102": 1.858, "C97": 1.859, "C94": 1.864}, "bond_angles_degrees": [99.8, 107.0, 108.5, 112.0, 114.2, 114.3], "iao_charge": 0.89, "iao_charge_in_the_clean_stack": 1.05}], "distances_across_the_defect_angstrom": {"Si142–Si139": 2.77, "Si147–Si139": 3.13, "Si142–Si147": 3.21, "Si142–Si110": 3.36, "Si139–Si110": 3.4, "Si147–Si110": 3.44}, "new_bonds_angstrom": {"Si110–H283": 1.47}, "largest_move_of_a_host_atom_angstrom": {"within 5 Å": 0.26, "beyond": 0.1}, "hirshfeld_spins": {"Si147": 0.34, "Si142": 0.09, "Si139": 0.07}, "hyperfine_couplings_MHz": [{"atom": "Si147", "isotope": "Si-29", "isotropic": -406.2, "principal_values": [-515.7, -352.1, -350.8]}, {"atom": "Si142", "isotope": "Si-29", "isotropic": -81.1, "principal_values": [-98.5, -73.9, -70.9]}, {"atom": "C162", "isotope": "C-13", "isotropic": 25.4, "principal_values": [21.5, 21.7, 32.8]}, {"atom": "C131", "isotope": "C-13", "isotropic": 18.4, "principal_values": [14.6, 14.8, 26.0]}], "localised_orbitals": [{"eV": 0.1, "spin": "up", "filling": 1.0, "share_on_the_near_atoms": 0.69, "largest_shares": {"Si139": 0.12, "H283": 0.12, "Si142": 0.1, "C157": 0.06}}, {"eV": 0.32, "spin": "down", "filling": 1.0, "share_on_the_near_atoms": 0.71, "largest_shares": {"Si139": 0.16, "Si142": 0.13, "H283": 0.12, "C157": 0.06}}, {"eV": 1.54, "spin": "up", "filling": 1.0, "share_on_the_near_atoms": 0.77, "largest_shares": {"Si147": 0.26, "Si142": 0.09, "H283": 0.09, "Si139": 0.07}}, {"eV": 2.89, "spin": "down", "filling": 0.0, "share_on_the_near_atoms": 0.69, "largest_shares": {"Si147": 0.23, "Si142": 0.08, "H283": 0.07, "Si139": 0.07}}, {"eV": 3.23, "spin": "up", "filling": 0.0, "share_on_the_near_atoms": 0.65, "largest_shares": {"Si139": 0.16, "Si142": 0.15, "H283": 0.08, "Si147": 0.06}}, {"eV": 3.33, "spin": "down", "filling": 0.0, "share_on_the_near_atoms": 0.64, "largest_shares": {"Si139": 0.15, "Si142": 0.15, "H283": 0.08, "C126": 0.05}}], "included_correction_for_periodic_images_eV": 0.0}, {"charge": "−1", "net_spin_moment_mu_B": 0, "atoms": [{"atom": "H283", "bonds_angstrom": {"C154": 1.105}, "iao_charge": 0.17}, {"atom": "Si142", "bonds_angstrom": {"C129": 1.885, "C126": 1.948, "C157": 1.954, "Si139": 2.414}, "bond_angles_degrees": [99.2, 104.8, 106.3, 106.3, 118.7, 122.5], "iao_charge": 0.7, "iao_charge_in_the_clean_stack": 1.06}, {"atom": "Si147", "bonds_angstrom": {"C131": 1.88, "C162": 1.934, "C132": 1.948, "Si139": 2.417}, "bond_angles_degrees": [100.1, 105.7, 106.6, 106.9, 116.0, 122.1], "iao_charge": 0.68, "iao_charge_in_the_clean_stack": 1.05}, {"atom": "Si139", "bonds_angstrom": {"C122": 2.187, "C127": 2.22, "Si110": 2.307, "Si142": 2.414, "Si147": 2.417}, "iao_charge": 0.23, "iao_charge_in_the_clean_stack": 1.04}, {"atom": "Si110", "bonds_angstrom": {"C94": 1.875, "C102": 1.896, "C97": 1.896, "Si139": 2.307}, "bond_angles_degrees": [89.4, 108.5, 111.1, 111.8, 116.9, 117.9], "iao_charge": 0.75, "iao_charge_in_the_clean_stack": 1.05}, {"atom": "C154", "bonds_angstrom": {"H283": 1.105, "Si167": 1.885, "Si170": 1.894, "Si168": 1.898}, "bond_angles_degrees": [89.4, 99.7, 103.7, 117.3, 117.8, 119.7], "iao_charge": -1.0, "iao_charge_in_the_clean_stack": -1.07}], "distances_across_the_defect_angstrom": {"Si139–Si110": 2.31, "Si142–Si139": 2.41, "Si147–Si139": 2.42, "Si142–Si147": 3.26, "Si142–Si110": 3.28, "Si147–Si110": 3.3}, "new_bonds_angstrom": {"Si110–Si139": 2.31, "Si139–Si142": 2.41, "Si139–Si147": 2.42, "C154–H283": 1.1}, "broken_bonds_angstrom": {"Si139–C154": 3.04}, "largest_move_of_a_host_atom_angstrom": {"within 5 Å": 1.03, "beyond": 0.17}, "localised_orbitals": [{"eV": 0.52, "spin": "both", "filling": 1.0, "share_on_the_near_atoms": 0.55, "largest_shares": {"Si139": 0.22, "Si110": 0.16, "C94": 0.08, "Si147": 0.05}}, {"eV": 1.65, "spin": "both", "filling": 1.0, "share_on_the_near_atoms": 0.71, "largest_shares": {"Si142": 0.14, "Si147": 0.14, "Si139": 0.13, "C127": 0.1}}, {"eV": 3.94, "spin": "both", "filling": 0.0, "share_on_the_near_atoms": 0.45, "largest_shares": {"Si139": 0.1, "Si142": 0.06, "Si147": 0.06, "C122": 0.04}}], "included_correction_for_periodic_images_eV": 0.08}], "hydrogen's_vibrations_in_r²SCAN": {"charge": "+1", "stretches_with_only_that_bond's_atoms_moving_per_cm": [{"bond": "Si110–H283", "length_angstrom": 1.454, "with_H": {"harmonic": 2321, "anharmonic_fundamental": 2230}, "with_D": {"harmonic": 1670, "anharmonic_fundamental": 1623}}], "harmonic_modes_of_its_H_with_all_other_atoms_held_per_cm": [684, 693, 2291], "their_zero_point_energy_eV": {"H": 0.227, "D": 0.161}}, "higher_forms_with_the_passivant": {"charge +3": {"r²SCAN": [{"eV_higher": 1.93, "net_spin_moment_mu_B": 0, "new_bonds_angstrom": {"C97–H283": 1.14, "Si114–H283": 1.8}}]}, "charge +2": {"r²SCAN": [{"eV_higher": 0.17, "net_spin_moment_mu_B": 1, "new_bonds_angstrom": {"Si139–H283": 1.66}}]}, "charge +1": {"r²SCAN": [{"eV_higher": 0.27, "net_spin_moment_mu_B": 0, "new_bonds_angstrom": {"Si139–H283": 1.65, "Si147–H283": 1.7}}, {"eV_higher": 0.33, "net_spin_moment_mu_B": 0, "new_bonds_angstrom": {"Si139–H283": 1.53}}]}, "charge 0": {"r²SCAN": [{"eV_higher": 0.21, "net_spin_moment_mu_B": 1, "new_bonds_angstrom": {"Si139–H283": 1.73, "Si147–H283": 1.6}}, {"eV_higher": 0.28, "net_spin_moment_mu_B": 1, "new_bonds_angstrom": {"Si139–H283": 1.45}}, {"eV_higher": 0.34, "net_spin_moment_mu_B": 1, "new_bonds_angstrom": {"Si110–Si139": 2.34, "Si139–Si142": 2.6, "Si139–Si147": 2.6, "C154–H283": 1.11}, "broken_bonds_angstrom": {"Si139–C154": 3.08}}]}, "charge −1": {"r²SCAN": [{"eV_higher": 0.2, "net_spin_moment_mu_B": 0, "new_bonds_angstrom": {"Si110–H283": 1.47, "Si139–Si142": 2.63}}, {"eV_higher": 0.25, "net_spin_moment_mu_B": 0, "new_bonds_angstrom": {"Si110–H283": 1.47, "Si142–Si147": 2.62}}, {"eV_higher": 0.3, "net_spin_moment_mu_B": 0, "new_bonds_angstrom": {"Si147–H283": 1.47}}, {"eV_higher": 0.4, "net_spin_moment_mu_B": 0, "new_bonds_angstrom": {"Si139–H283": 1.46}}]}}, "charges_tried_and_not_held_with_the_passivant": {"r²SCAN": {"+4": "a hole lay in the stack's own filled states, wholly or in part", "−4": "an electron lay in the stack's own empty states, wholly or in part"}}, "run_times": ["r²SCAN relaxation in our DFT code, 91 runs (281 to 283 atoms): 48 to 613 s each on 16 vCPUs (AMD EPYC, Intel Xeon).", "search of the defect's forms with the learned potential PET-MAD, 6 runs (281 to 283 atoms): 444 to 900 s each on 16 vCPUs (AMD EPYC).", "r²SCAN single point with a search for lower states in our DFT code, 9 runs (281 to 283 atoms): 86 to 187 s each on 16 vCPUs (AMD EPYC).", "r²SCAN rough single points on the proposed forms in our DFT code, 16 runs (281 to 283 atoms): 16 to 120 s each on 16 vCPUs (AMD EPYC, AMD EPYC 9755).", "relaxations with a learned potential, and not DFT, 30 runs (281 to 283 atoms): 4 to 16 s each on one shared H100.", "HSE06 relaxation in our DFT code, 14 runs (281 to 283 atoms): 178 to 593 s each on 16 vCPUs (AMD EPYC).", "HSE06 single point with a search for lower states in our DFT code, 4 runs (282 to 283 atoms): 28 to 41 s each on one H200.", "HSE06 single point with a search for lower states in our DFT code, 5 runs (281 atoms): 401 to 580 s each on 32 vCPUs (AMD EPYC).", "r²SCAN relaxation in our DFT code, 62 runs (281 to 282 atoms): 10 to 29 s each on one H100.", "r²SCAN single point with a search for lower states in our DFT code, 9 runs (282 atoms): 11 to 21 s each on one H100.", "HSE06 relaxation in our DFT code, 8 runs (282 to 283 atoms): 13 to 30 s each on one H100.", "HSE06 single point with a search for lower states in our DFT code, 5 runs (282 atoms): 30 to 36 s each on one H100.", "HISS single point with a search for lower states in our DFT code, 5 runs (281 to 282 atoms): 45 to 58 s each on one H200.", "HISS single point with a search for lower states in our DFT code, 6 runs (281 to 282 atoms): 45 to 89 s each on one H100.", "TASK single point with a search for lower states in our DFT code, 6 runs (281 to 282 atoms): 84 to 196 s each on 16 vCPUs (AMD EPYC).", "TASK single point with a search for lower states in our DFT code, 5 runs (282 atoms): 11 to 14 s each on one H100.", "r²SCAN displacements of hydrogen in our DFT code (282 atoms): 531 s on 16 vCPUs (AMD EPYC 9755)."]}